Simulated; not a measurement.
{"formula": "BaAg8S5", "space_group": "P2_1/m", "property": "spin–orbit splittings at the band edges", "method": {"name": "r²SCAN with spin–orbit coupling", "program": "dft", "known_error": "In our tests on 11 semiconductors with no atom heavier than tellurium, r²SCAN's split-off energies were typically 5% under the measured ones (in Carrier and Wei, arXiv:cond-mat/0403409), while its gaps are usually too narrow, and its spin splittings have had only one test against measurement (Sakano et al., arXiv:1205.3005)."}, "notes": ["The bands, and so the gap, were made self-consistent with spin–orbit coupling, with no atom moved.", "The crystal has an inversion, which with time reversal keeps every level twofold, so no band's spins are split.", "Coordinates of k are in the reciprocal axes of the conventional cell.", "The remaining notes are on the crystal's structure and ground state.", "r²SCAN puts Cu's and Ag's filled d levels too high, so such a compound's gap is typically 0.6 to 1.1 eV too narrow, and can close."], "structure": {"cell": {"a": 7.863, "b": 17.432, "c": 9.006, "beta": 108.35}, "sites": [["Ag", "2a", 0, 0, 0], ["Ag", "2d", 0.5, 0, 0.5], ["Ag", "4f", 0.0654, 0.1614, 0.8733], ["Ag", "4f", 0.0628, 0.0047, 0.3525], ["Ag", "4f", 0.1115, 0.1608, 0.543], ["Ag", "4f", 0.1228, 0.1627, 0.221], ["Ag", "4f", 0.2464, 0.5979, 0.9219], ["Ag", "4f", 0.3141, 0.0477, 0.7859], ["Ag", "4f", 0.3691, 0.0479, 0.15], ["Ba", "2e", 0.5707, 0.25, 0.7499], ["Ba", "2e", 0.6079, 0.25, 0.2899], ["S", "2e", 0.8868, 0.25, 0.0708], ["S", "2e", 0.9155, 0.25, 0.6247], ["S", "4f", 0.2195, 0.5707, 0.638], ["S", "4f", 0.2279, 0.5736, 0.2015], ["S", "4f", 0.3756, 0.135, 0.4569], ["S", "4f", 0.404, 0.1512, 0.975]], "relaxed_in": "r²SCAN", "starting_structure": "a measured one from the Crystallography Open Database"}, "values": {"r²SCAN_gap_without_the_coupling_eV": 0.84, "r²SCAN_gap_with_the_coupling_eV": 0.84, "valence_top_at": "zone-boundary point k = (0, 0, 0.5)", "conduction_bottom_at": "Γ", "valence_spin_splitting_meV": 0, "valence_spin_splitting_coefficient_α_eV_Å": 0, "conduction_spin_splitting_meV": 0, "conduction_spin_splitting_coefficient_α_eV_Å": 0}, "ground_state": {"method": "r²SCAN", "program": "dft", "energy_above_hull_meV_per_atom": 0, "magnetic_order": "none"}, "notes_on_the_results": {"notes": ["Without the coupling, neither edge is a threefold level that lies clear of the other bands, so no split-off energy is given."]}, "run_times": {"this_property": ["r²SCAN+SOC single point with band energies (56 atoms, 12 k-points, with a search for the band edges over many further k-points): 3.6 min on 16 vCPUs (Intel Xeon)."]}}